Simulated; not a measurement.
{"formula": "SrCaB5O9Cl·H2O", "space_group": "P1", "property": "orbital make-up of the electronic states", "method": {"name": "r²SCAN, with Löwdin's projections of the states", "program": "our DFT code", "known_error": "In our tests on 61 crystals, our DFT code and VASP agreed within 0.05 eV on a centre and 1 point on a share nine times in ten, but another choice of orbitals often changes a share by 10 to 60% of itself, and typically moves a centre by 0.1 eV, or by 0.3 for an early metal's d and 0.7 for a metal's p."}, "notes": ["Our DFT code projects the states on free atoms' orbitals, made orthogonal by Löwdin's method, and our own script averages over energy, so counts and shares are approximate.", "A shell's centre is the mean energy of the middle 80% of its filled states, over all its element's atoms, and its marks are the means around their 10% and 90% points. Its count includes its share of the bonds, so a formally empty shell has one too.", "What a shell has below the lowest energy that is counted, as in the 2s bands of N, O and F, is left out, so its count can be short.", "Energies are from the valence-band top, and states are counted down to −12 eV. A shell may have gaps between its marks, so its centre is a mean and needn't be a level. Weight in a distant band can pull a mark far out, and the centre too.", "The shares of the highest filled and the lowest empty state are means over any states that are degenerate with them. Those within 0.3 eV can differ, since a flatter band nearby can outweigh that state.", "The empty d shells of Sr and Ca are projected on for the shares, and not for the counts.", "The d shells of Sr and Ca are wide enough to take in part of the neighbours' states, so their weight in the filled states can be too high.", "The remaining notes are on the crystal's structure and ground state.", "The gap in r²SCAN is typically 20 to 30% too narrow, by our tests."], "caution": "Some of these results are doubtful; see the notes after them.", "structure": {"cell": {"a": 6.384, "b": 6.464, "c": 6.621, "alpha": 75.85, "beta": 60.99, "gamma": 60.75}, "sites": [["Sr", "1a", 0.0281, -0.0275, -0.0132], ["Ca", "1a", 0.8871, 0.4576, 0.4484], ["H", "1a", -0.1093, 0.5753, 0.9981], ["H", "1a", 0.1861, 0.4042, 0.9389], ["B", "1a", 0.3522, 0.9789, 0.3301], ["B", "1a", 0.3779, 0.5693, 0.439], ["B", "1a", 0.4911, 0.1296, 0.5397], ["B", "1a", 0.5918, 0.0258, 0.8785], ["B", "1a", 0.9554, 0.8992, 0.4814], ["O", "1a", 0.0365, 0.5427, 0.0333], ["O", "1a", 0.1063, 0.0323, 0.3193], ["O", "1a", 0.1312, 0.6404, 0.4551], ["O", "1a", 0.2855, 0.1394, 0.497], ["O", "1a", 0.3972, 0.109, 0.8036], ["O", "1a", 0.4733, 0.7298, 0.4053], ["O", "1a", 0.5402, 0.3427, 0.4697], ["O", "1a", 0.5494, 0.0113, 0.1018], ["O", "1a", 0.7475, 0.9305, 0.4293], ["O", "1a", 0.8524, 0.9661, 0.7203], ["Cl", "1a", 0.6253, 0.5113, 0.9138]], "relaxed_in": "r²SCAN", "starting_structure": "a calculated one from the Materials Project"}, "values": {"filled_shells": {"H 1s": {"electrons_per_atom": 0.4, "centre_eV": -7.19, "lower_mark_eV": -7.8, "upper_mark_eV": -4.2}, "B 2p": {"electrons_per_atom": 1.1, "centre_eV": -5.15, "lower_mark_eV": -7.6, "upper_mark_eV": -2.4}, "O 2p": {"electrons_per_atom": 5.0, "centre_eV": -3.14, "lower_mark_eV": -7.4, "upper_mark_eV": -0.6}, "Cl 3p": {"electrons_per_atom": 5.7, "centre_eV": -1.02, "lower_mark_eV": -1.9, "upper_mark_eV": -0.6}}, "shares_within_0.3_eV_of_the_valence_band_top_percent": {"O 2p": 94, "Cl 3p": 3, "B 2p": 1, "Ca 3d": 1, "the rest": 1}, "shares_within_0.3_eV_of_the_conduction_band_bottom_percent": {"Sr 4d": 16, "H 1s": 9, "Ca 3d": 3, "O 2p": 3, "B 2p": 2, "Cl 3p": 1, "the rest": 67}, "shares_of_the_highest_filled_state_percent": {"O 2p": 95, "Cl 3p": 3, "the rest": 1}, "shares_of_the_lowest_empty_state_percent": {"Sr 4d": 14, "H 1s": 9, "Ca 3d": 3, "O 2p": 2, "B 2p": 1, "the rest": 72}}, "ground_state": {"method": "r²SCAN", "program": "our DFT code", "energy_above_hull_meV_per_atom": 0, "magnetic_order": "none"}, "notes_on_the_results": {"notes": ["The rest of the states lies in shells that aren't named, such as most elements' outer s, or in no orbital, as between the atoms. At the conduction-band bottom it is so large that the named shells are a poor description. Most metals' empty p shells aren't projected on, so their neighbours' counts and shares take in part of that weight.", "The remaining notes are on the crystal's structure and ground state.", "The crystal's relaxation moved far from the starting structure."]}, "run_times": {"this_property": ["Our DFT code, r²SCAN single point with density of states, 2 runs (20 atoms, 5×5×5 k-mesh, 1,100-point k-mesh for the density of states): 83 to 86 s each on 16 vCPUs (AMD EPYC).", "Of these, the runs added for the analysis of the shells (methods run: r²SCAN) used 23 vCPU-minutes.", "Of these, the runs added for the analysis of the band edges (methods run: r²SCAN) used 22 vCPU-minutes.", "A calculation may also rest on runs that weren't added for it."]}}